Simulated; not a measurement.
{"formula": "Er(SeO3)Cl", "space_group": "Pnma", "property": "lattice thermal conductivity", "of": {"temperature_K": 600}, "method": {"name": "the phonons' Boltzmann equation with three-phonon, four-phonon and isotope scattering, and wave-like tunnelling between branches, on forces from r²SCAN", "program": "Our DFT code, phono3py 4.13 and FourPhonon 1.3, with our own scripts for the force constants", "known_error": "In our test of r²SCAN near 300 K on 7 crystals with such strongly damped phonons, it was typically a factor of 1.4 from the measured value, and mostly too low."}, "notes": ["The conductivity is a mean over directions, for the perfect lattice as it is at 0 K, whether or not that survives to this temperature.", "The force constants were fitted to the forces in 58 randomly displaced supercells, with Born charges found by perturbation theory in our DFT code with r²SCAN.", "The strongest bonds set the cubic forces' share, which says little of a loosely held atom.", "The carriers' medians are weighted by the heat that each mode carries, and that of the free path needn't be the product of the other two. These medians follow whichever modes still carry the heat, so more scattering can raise them.", "The carriers' speed along a direction is only its part that way, and the figures that name no direction are of the mean.", "Branches are counted from the lowest at each wavevector.", "The phonons' mesh has 245 wavevectors, and a listed mode's share of the heat is that of all its equivalent wavevectors together. The modes nearest Γ also stand for the longer waves that the mesh misses, so their shares, and those of the lowest frequencies, depend on the mesh. The four-phonon rates are sampled at random, so the lifetime and share of a mode that is scattered mostly that way can be far off.", "Tunnelling between branches is in the conductivity, and is left out of the shares of the heat and of the medians.", "The 4f levels of Er, which scatter phonons and hold heat in a real crystal, are left out.", "An element's sites are numbered in the order in which the structure lists them.", "Wavevectors q are in the reciprocal axes of the conventional cell.", "Our tests of these vibrations against measurement had no crystal with a partly filled 4f shell in the core.", "The remaining notes are on the crystal's structure and ground state.", "Er is calculated as trivalent, with its 4f electrons held in the core, so their moment and levels are left out. Its PAW file is pslibrary's, regenerated with an added f projector that was set by agreement with VASP.", "The gap in r²SCAN is usually too narrow, but the 4f levels that are left out, above all Pr's and Tb's, can really lie inside a wide gap, and make the real one narrower still."], "caution": "Some of these results are doubtful; see the notes after them.", "values": {"conductivity_W_per_m_K": 1.2, "conductivity_by_axis_W_per_m_K": {"a": 0.65, "b": 1.8, "c": 1.2}, "isotopically_pure_conductivity_W_per_m_K": 1.2, "conductivity_in_100_nm_grains_W_per_m_K": 1.1, "conductivity_by_axis_within_one_100_nm_grain_W_per_m_K": {"a": 0.6, "b": 1.7, "c": 1.1}, "frequency_below_which_heat_is_carried_in_100_nm_grains_cm-1": {"50%": 47, "90%": 203}, "percent_of_heat_by_the_lowest_three_branches_in_100_nm_grains": 60, "lattice_thermal_diffusivity_mm2_per_s": 0.57, "isochoric_heat_capacity_MJ_per_m3_K": 2.14, "heat_carriers": {"median_free_path_nm": 7.7, "median_speed_km_per_s": 2.2, "median_lifetime_ps": 3.0, "percent_of_heat_capacity_that_carries_half_the_heat": 1.1}, "heat_carriers_along_the_best_direction": {"median_speed_km_per_s": 2.1, "median_lifetime_ps": 2.5, "percent_of_heat_capacity_that_carries_half_the_heat": 0.69}, "heat_carriers_along_the_worst_direction": {"median_speed_km_per_s": 1.5, "median_lifetime_ps": 3.5, "percent_of_heat_capacity_that_carries_half_the_heat": 0.36}, "frequency_below_which_heat_is_carried_cm-1": {"50%": 45, "90%": 175}, "percent_of_heat_by_frequency_cm-1": {"0 to 100": 81, "100 to 200": 10, "200 to 300": 2, "300 to 400": 1, "400 to 500": 1, "500 to 600": 1, "over 600": 5}, "percent_of_heat_by_branch": {"1": 17, "2": 28, "3": 19, "4": 8, "5": 2, "6": 1, "7 to 72": 26}, "modes_that_carry_the_most_heat": [{"branch": 2, "at": "q = (0, 1/7, 0)", "equivalent_wavevectors": 2, "frequency_cm-1": 15, "speed_km_per_s": 2.1, "lifetime_ps": 56, "percent_of_heat": 3.9}, {"branch": 2, "at": "q = (1/7, 0, 1/5)", "equivalent_wavevectors": 4, "frequency_cm-1": 19, "speed_km_per_s": 2.3, "lifetime_ps": 17, "percent_of_heat": 2.6}, {"branch": 2, "at": "q = (1/7, 1/7, 1/5)", "equivalent_wavevectors": 8, "frequency_cm-1": 39, "speed_km_per_s": 3.3, "lifetime_ps": 4.6, "percent_of_heat": 2.5}, {"branch": 2, "at": "q = (2/7, 1/7, 1/5)", "equivalent_wavevectors": 8, "frequency_cm-1": 43, "speed_km_per_s": 4.1, "lifetime_ps": 3.4, "percent_of_heat": 2.4}, {"branch": 3, "at": "q = (0, 1/7, 0)", "equivalent_wavevectors": 2, "frequency_cm-1": 41, "speed_km_per_s": 5.5, "lifetime_ps": 4.8, "percent_of_heat": 2.4}, {"branch": 3, "at": "q = (1/7, 1/7, 0)", "equivalent_wavevectors": 4, "frequency_cm-1": 41, "speed_km_per_s": 5.4, "lifetime_ps": 2.6, "percent_of_heat": 2.1}, {"branch": 2, "at": "q = (1/7, 1/7, 0)", "equivalent_wavevectors": 4, "frequency_cm-1": 23, "speed_km_per_s": 2.4, "lifetime_ps": 14, "percent_of_heat": 2.1}, {"branch": 2, "at": "q = (1/7, 1/7, 2/5)", "equivalent_wavevectors": 8, "frequency_cm-1": 47, "speed_km_per_s": 3.9, "lifetime_ps": 3.1, "percent_of_heat": 2.0}], "heat_capacity_weighted_anharmonic_linewidth_percent_of_frequency": 6.6, "that_linewidth_without_four_phonon_scattering_percent": 3.7, "cubic_forces_at_classical_thermal_displacements_percent_of_harmonic": 22, "four_phonon_percent_of_heat_carrying_phonons_scattering": 33, "tunnelling_percent_of_conductivity": 28}, "structure": {"cell": {"a": 7.248, "b": 6.869, "c": 8.715}, "sites": [["Er", "4c", 0.1014, 0.25, 0.0386], ["Se", "4c", 0.2107, 0.25, 0.6331], ["Cl", "4c", 0.4332, 0.25, 0.1856], ["O", "4c", 0.2501, 0.25, 0.8222], ["O", "8d", 0.1397, 0.572, 0.0693]], "relaxed_in": "r²SCAN", "starting_structure": "a measured one from the Crystallography Open Database"}, "ground_state": {"method": "r²SCAN", "program": "our DFT code", "energy_above_hull_meV_per_atom": 0, "magnetic_order_without_4f_moments": "none"}, "notes_on_the_results": {"notes": ["The conductivity would be 44% higher without four-phonon scattering, and unchanged in the relaxation-time approximation.", "Our own correction for the longest sound waves, which phono3py's mesh samples poorly, gives 9% of the conductivity.", "The grains' walls are taken to scatter every phonon. The conductivity in grains includes 0.35 W/(m K) of tunnelling, which was calculated again with the walls' scattering added to the modes' widths. The values by axis within one grain include tunnelling.", "Tunnelling isn't calculated again for the mean values without four-phonon scattering and with one isotope of each element, but is held at 0.35 W/(m K).", "By the fitted force constants, the lowest optical mode at Γ is 43 cm⁻¹, moving the atoms mostly along b, with 47% of its kinetic energy on Er, 36% on Se and 13% on O (12% on O2); and the lowest mode of the waves that double the cell, at q = (1/2, 0, 0), is 28 cm⁻¹, moving the atoms mostly along b, with 51% of its kinetic energy on Er, 25% on Se, 14% on O (11% on O2) and 11% on Cl. Under 40 cm⁻¹ the fit can be off by tens of cm⁻¹, and can hide a weak instability. A mode can be low because its atoms are heavy, so these shares needn't show which atom is held most loosely.", "At 600 K its phonons are strongly damped. Heat then also shifts their frequencies, which is left out, and can change the value by a third or more.", "A separate calculation of its harmonic spectrum, by frozen waves, found no imaginary mode at its own wavevectors."]}, "run_times": {"this_property": ["Drawing of randomly displaced supercells: 2 s on 4 vCPUs (AMD EPYC).", "Our DFT code, r²SCAN single point, 62 runs: from 9 s (72 atoms, 4 k-points) to 38 s (120 atoms, 6 k-points) on 16 vCPUs (AMD EPYC), summing to 20 min.", "Our DFT code, r²SCAN DFPT permittivity and Born charges with their ground state (24 atoms, 24 k-points, 96-point k-mesh for the field's response in a reduced basis): 3.2 min on 16 vCPUs (AMD EPYC).", "phono3py and FourPhonon, phonon Boltzmann transport with three-phonon scattering and randomly sampled four-phonon processes, after a fit of force constants to given forces (24 atoms, 245 three-phonon q-points): 5.1 min on 16 vCPUs (AMD EPYC).", "Together these used 7.6 vCPU-hours."]}}